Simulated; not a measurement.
{"formula": "FrCuMnF6", "space_group": "P-1", "property": "electric field gradients and quadrupole couplings", "method": {"name": "r²SCAN+U (U = 1.7 eV on Mn)", "program": "dft", "known_error": "In our tests on 74 crystals, none a known magnet or with a U, 83 quadrupole couplings lay typically 10% from the measured ones, but small ones can be far off, and in four salts with nearly degenerate d orbitals Fe's Mössbauer splittings were mostly 1.6 to 3 times too large."}, "notes": ["The gradients are for atoms at rest. Vzz is the tensor's principal value of largest size. A coupling is the size of eQVzz/h, for the isotope's tabulated quadrupole moment Q (Stone, IAEA, INDC(NDS)-0833, 2021). A site's number counts its element's sites in the structure's order.", "We haven't compared a gradient at Fr with measurement, so the known error doesn't cover it.", "The gradients are those of the magnetic state, whose order, uneven filling of the orbitals or slight distortion can give a site a gradient or an asymmetry that the structure's symmetry forbids. Where it makes a site's atoms differ, the largest is given. An NQR line leaves out the hyperfine field of that order, which would split it.", "The values leave out spin–orbit coupling.", "The remaining notes are on the crystal's structure and ground state.", "Nearly all the compounds of Fr from which the hull is built are copies of like elements' compounds, so a missing competing phase is likelier than usual.", "r²SCAN+U can choose the wrong magnetic order, or give one to a crystal that really has none.", "With a U, an order of the d orbitals can distort a crystal far more than it really does."], "caution": "The crystal's structure or ground state is in some doubt; see the notes after the results.", "values": {"sites": {"Fr": {"Vzz_1e21_V_per_m2": 4.36, "asymmetry": 0.53}, "Cu1": {"Vzz_1e21_V_per_m2": 22.8, "asymmetry": 0.52, "Vzz_axis": "towards a neighbouring F", "isotope": "63Cu", "quadrupole_coupling_size_MHz": 121, "highest_NQR_line_MHz": 63.3}, "Cu2": {"Vzz_1e21_V_per_m2": -19.6, "asymmetry": 0.39, "Vzz_axis": "at 90° to its shortest bond (to F)", "isotope": "63Cu", "quadrupole_coupling_size_MHz": 104, "highest_NQR_line_MHz": 53.4}, "Mn1": {"Vzz_1e21_V_per_m2": -1.71, "asymmetry": 0.14, "isotope": "55Mn", "quadrupole_coupling_size_MHz": 13.6, "highest_NQR_line_MHz": 4.07}, "Mn2": {"Vzz_1e21_V_per_m2": -7.22, "asymmetry": 0.15, "isotope": "55Mn", "quadrupole_coupling_size_MHz": 57.6, "highest_NQR_line_MHz": 17.2}, "F1": {"Vzz_1e21_V_per_m2": 10.5, "asymmetry": 0.35}, "F2": {"Vzz_1e21_V_per_m2": 11.1, "asymmetry": 0.18}, "F3": {"Vzz_1e21_V_per_m2": 11.5, "asymmetry": 0.3}, "F4": {"Vzz_1e21_V_per_m2": 10.4, "asymmetry": 0.21}, "F5": {"Vzz_1e21_V_per_m2": 13.3, "asymmetry": 0.34}, "F6": {"Vzz_1e21_V_per_m2": 10.7, "asymmetry": 0.24}}}, "structure": {"cell": {"a": 7.152, "b": 7.255, "c": 7.457, "alpha": 62.13, "beta": 62.31, "gamma": 61.79}, "sites": [["Fr", "2i", 0.3804, 0.3733, 0.3616], ["Cu", "1a", 0, 0, 0], ["Cu", "1d", 0.5, 0, 0], ["Mn", "1b", 0, 0, 0.5], ["Mn", "1c", 0, 0.5, 0], ["F", "2i", 0.0441, 0.0935, 0.6668], ["F", "2i", 0.067, 0.6627, 0.7095], ["F", "2i", 0.0792, 0.6768, 0.0533], ["F", "2i", 0.3013, 0.9315, 0.3527], ["F", "2i", 0.3041, 0.9508, 0.9252], ["F", "2i", 0.3343, 0.3025, 0.9449]], "relaxed_in": "r²SCAN+U (U = 1.7 eV on Mn)", "starting_structure": "a guess, made by putting other elements into another crystal's structure, with its cell estimated from like compounds, by learned potentials and a fit to DFT's volumes"}, "ground_state": {"method": "r²SCAN+U", "program": "dft", "energy_above_hull_meV_per_atom": 0, "magnetic_order": "ferrimagnetic", "kind_of_order_is_decided_in_this_method": false}, "notes_on_the_results": {"notes": ["By Löwdin's projections, Cu1's d orbitals hold 9.16 electrons, and dxy + dx²−y² − (dxz + dyz)/2 − dz² is +0.71, with z along the axis of Vzz; Cu2's d orbitals hold 9.18 electrons, and dxy + dx²−y² − (dxz + dyz)/2 − dz² is −0.69, with z along the axis of Vzz. These counts move charge from anions to cations, so they compare only between sites with like neighbours, and to about 0.03 electron. A positive imbalance makes Vzz more positive, but uneven p orbitals, which aren't counted, often outweigh it.", "The remaining notes are on the crystal's structure and ground state.", "The crystal's relaxation began in space group Imma with 18 atoms in the primitive cell, and didn't keep that symmetry.", "The magnetic order is undecided, since an order that lay near or below parallel spins in rougher runs has no final run on this structure.", "The electrons with a U may settle in several states, and this is the lowest that a search found in this cell.", "The crystal has moments on Cu, which has no U, and in our tests on such compounds the gap in r²SCAN+U was typically a third of HSE06's."]}, "run_times": {"this_property": ["r²SCAN+U single point with electric field gradients (18 atoms, 150 k-points, spin-polarised): 71 s on 16 vCPUs (Intel Xeon).", "r²SCAN+U single point (18 atoms, 150 k-points, spin-polarised): 65 s on 16 vCPUs (Intel Xeon).", "Together these used 36 vCPU-minutes."]}}